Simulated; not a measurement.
{"material": "A free film of anatase (I4₁/amd) TiO2 with (101) faces, 4 layers of cations thick, in a 2×1 cell, at its crystal's own lattice, with 2 × (HF taken up) on each face of the cell", "series": ["A free film of anatase (I4₁/amd) TiO2 with (101) faces, 4 layers of cations thick, in a 2×1 cell, at its crystal's own lattice, with both faces ended alike. What changes is the ending.", "A free film of anatase (I4₁/amd) TiO2 with (101) faces, 4 layers of cations thick, in a 2×1 cell, at its crystal's own lattice, with n × (HF taken up) on each face of the cell. What changes is the number n."], "method": "Plane-wave PAW DFT in VASP 6.6.1, with static nuclei and a 600 eV cutoff, on a neutral periodic film of Ti16O32F4H4 with 14 Å of vacuum and a dipole correction. It was cut from the crystal's r²SCAN+rVV10 structure (indexed on a cell of 3.775, 3.775 and 9.530 Å at 90.0°, 90.0° and 90.0°), with a face of 7.549 × 5.462 Å at 69.8°. Energies are on a 1×3 k-mesh that is shifted off Γ. Levels are on a 2×2 one with Γ, which can miss a band's edge, and so are HSE06's energies, as differences from r²SCAN+rVV10's. One-shot HSE06 is HSE06's energy and levels on r²SCAN+rVV10's orbitals, without self-consistency. There is no vibrational energy, substrate or electrode. The learned potential PET-MAD, with an electrostatic term of ours, relaxed 660 arrangements of a face on 2 cuts of the crystal, with the inside held, and then 57 whole films. With its steps, r²SCAN+rVV10 relaxed 3 structures, and this is the lowest that keeps the phase. The others ended +0.12 and +0.12 eV from it. No larger cell was searched, and no other phase unless the film fell into it. Its cations were cut only as they can be in the face's smallest cell. Every atom was free, with no symmetry. The other functionals' values are single points on that structure and on its crystal's. By our own marks, a film keeps its phase if at most a twentieth of its middle layers' bonds break, as few are new, and as vectors they lie within 0.35 Å of the crystal's on average. A bond that moves by over 1.2 Å counts as broken.", "known_errors": ["We have no measured energy for this sort of ending.", "The crystals' ionisation energies in HSE06, one-shot or self-consistent, against 9 from photoemission on oxides and GaN: 7% off on average (our mark is 10%), and 3 are too large in size; the changes between them are 71% off (mark 50%), and 24 of 27 go the right way. This missed our marks.", "A search with twice the effort, from another seed, found a lower form, by over 0.02 J/m², in 3 of 34 films with an ending or moved ions that keep their phase. The largest gain was 0.09 J/m², or 8% of their mean surface energy.", "The records give the forms so found, but a film with no such start may have missed as much.", "With hydrogen on the faces, the levels depend on which of several nearly tied arrangements is lowest. In 33 of our first 94 watered films with several forms, those within 0.1 eV of each other differed by over 0.5 eV in the vacuum's step, and by up to 1.9 eV, or 30% of an ionisation energy.", "In PBEsol, Quantum ESPRESSO's energies for each area differ from VASP's by 1.1% on average, in 82 of our bare films.", "On average over the 83 of our bare TiO2 films that had both, one-shot HSE06 differs from self-consistent HSE06 by 1.2% in the energy for each area, -0.04 eV (-0.4%) in the ionisation energy and +0.40 eV (+10.1%) in the gap.", "All these functionals put the anatase, brookite and α-PbO₂-type crystals under rutile, but calorimetry has the first two 27 and 7 meV per cation over it (Ranade et al., 2002), so comparisons of TiO2's phases are biased against rutile."], "thickness_at_the_crystal's_density_nm": 1.4, "r²SCAN+rVV10_phase": "Of the 60 bonds that its middle has as cut, it has broken 0, and it has made 0 new. As vectors they lie 0.06 Å from the crystal's. The coordination there is 5.9. So it keeps its phase.", "energies": {"about": "The film's energy over that of its crystal and the gases, for the area of its two faces, so it's their mean. The cell takes up 4 HF, as free molecules at 0 K.", "surface_energy_J_per_m2": {"r²SCAN+rVV10": -0.36, "r²SCAN": -0.455, "PBEsol": -0.416, "LDA": -0.46, "one-shot HSE06": -0.428}, "the_compound's_usual_phase": "rutile (P4₂/mnm)", "the_film's_energy_over_that_phase's_crystal_and_the_gases_meV_per_cation": {"r²SCAN+rVV10": -112.9, "r²SCAN": -179.9, "PBEsol": -188.9, "LDA": -174.7, "one-shot HSE06": -219.6}, "its_own_crystal's_part_of_that_meV_per_cation": {"r²SCAN+rVV10": -4.3, "r²SCAN": -42.5, "PBEsol": -63.4, "LDA": -35.8, "one-shot HSE06": -90.5}, "coverage": "5.17 × (HF taken up) per nm²", "energy_of_the_change_from_the_bare_film_eV": {"for": "each (HF taken up)", "r²SCAN+rVV10": -1.453, "r²SCAN": -1.355, "PBEsol": -1.207, "LDA": -1.499, "one-shot HSE06": -1.211, "methods_agree_on_the_sign": "yes"}}, "r²SCAN+rVV10_stress": {"about": "The film's stress beyond its crystal's, as the mean of its two faces. It's positive where a face would shrink, and x is along the cell's first axis.", "surface_stress_N_per_m": {"xx": 0.33, "yy": 0.72, "xy": 0.0}}, "levels_eV": {"the_top's_vacuum_over_the_bottom's": {"r²SCAN+rVV10": 0.0, "r²SCAN": 0.0, "PBEsol": 0.0, "LDA": 0.0}, "about_the_edges": "Against the vacuum beside each face. The film's own edges are its last filled and first empty levels, wherever in the film they lie. The crystal's edges are those of the bulk, placed by the mean potential at the middle layers' cations, so they leave out surface states and confinement.", "the_film's_own_edges": {"r²SCAN+rVV10": {"top": {"ionisation_energy": 7.9, "electron_affinity": 5.04}, "bottom": {"ionisation_energy": 7.9, "electron_affinity": 5.04}, "gap": 2.87}, "one-shot HSE06": {"top": {"ionisation_energy": 8.6, "electron_affinity": 4.23}, "bottom": {"ionisation_energy": 8.6, "electron_affinity": 4.23}, "gap": 4.37}}, "the_crystal's_edges": {"r²SCAN+rVV10": {"top": {"ionisation_energy": 7.85, "electron_affinity": 5.3}, "bottom": {"ionisation_energy": 7.85, "electron_affinity": 5.3}, "gap": 2.54}, "one-shot HSE06": {"top": {"ionisation_energy": 8.55, "electron_affinity": 4.49}, "bottom": {"ionisation_energy": 8.55, "electron_affinity": 4.49}, "gap": 4.06}}, "change_in_the_crystal's_ionisation_energy_from_the_bare_film_as_the_faces'_mean": {"r²SCAN+rVV10": 0.11, "one-shot HSE06": 0.11, "methods_agree_on_the_sign": "yes"}}, "r²SCAN+rVV10_structure": {"about": "Coordinations are Hoppe's effective ones, with their weighted bond lengths. An anion's charge is Bader's, with its hydrogens'. A face's anions are those down to 1.2 Å under its outer layer of cations.", "space_group_within_0.05_A": "C2/m", "its_cut_leaves_two_like_faces": true, "the_crystal": {"coordination": 6.0, "bond_A": 1.945, "bader_charge_e": 2.36, "anions": ["8 O on 3 cations at 1.95 Å, -1.18 e"]}, "layers_of_cations_from_the_top": {"coordination": [5.8, 5.9, 5.9, 5.8], "bond_A": [1.932, 1.946, 1.946, 1.932], "bader_charge_e": [2.38, 2.36, 2.36, 2.38]}, "spacings_between_them_A": [3.527, 3.529, 3.527], "their_changes_from_the_crystal's_percent": [0.5, 0.5, 0.5], "each_face's_anions_and_any_foreign_ones_inside": {"top": ["2 F on 1 cation at 1.79 Å, -0.64 e", "6 O on 3 cations at 1.95 Å, -1.18 e", "2 OH on 2 cations at 2.00 Å, -0.60 e"], "bottom": ["2 F on 1 cation at 1.79 Å, -0.64 e", "6 O on 3 cations at 1.95 Å, -1.18 e", "2 OH on 2 cations at 2.00 Å, -0.60 e"]}, "cell_A": [[7.549, 0.0, 0.0], [1.887, 5.125, 0.0], [0.0, 0.0, 29.1]], "fractional_positions": {"F": "0.6394 0.4371 0.7589; 0.1394 0.4370 0.7589; 0.7458 0.0128 0.2411; 0.2458 0.0129 0.2411", "H": "0.0066 0.9670 0.7527; 0.5066 0.9670 0.7527; 0.3782 0.4828 0.2473; 0.8782 0.4828 0.2473", "O": "0.0223 0.9059 0.7214; 0.5223 0.9059 0.7214; 0.8807 0.4721 0.6921; 0.3807 0.4721 0.6921; 0.7004 0.1932 0.6694; 0.2004 0.1932 0.6694; 0.5593 0.7580 0.6425; 0.0593 0.7580 0.6425; 0.9555 0.1734 0.5999; 0.4555 0.1734 0.5999; 0.3150 0.7357 0.5713; 0.8150 0.7358 0.5713; 0.6357 0.4529 0.5501; 0.1357 0.4529 0.5501; 0.4951 0.0153 0.5207; 0.9952 0.0154 0.5207; 0.3903 0.4345 0.4793; 0.8903 0.4345 0.4793; 0.7498 0.9970 0.4499; 0.2498 0.9970 0.4499; 0.0705 0.7141 0.4287; 0.5705 0.7141 0.4287; 0.9300 0.2764 0.4001; 0.4300 0.2764 0.4001; 0.8261 0.6918 0.3575; 0.3261 0.6918 0.3575; 0.6849 0.2566 0.3306; 0.1849 0.2566 0.3306; 0.5047 0.9777 0.3079; 0.0047 0.9777 0.3079; 0.3631 0.5439 0.2786; 0.8631 0.5439 0.2786", "Ti": "0.6143 0.5377 0.6999; 0.1143 0.5377 0.6999; 0.9682 0.1221 0.6637; 0.4682 0.1221 0.6637; 0.5472 0.8066 0.5776; 0.0472 0.8066 0.5776; 0.4035 0.3814 0.5436; 0.9036 0.3815 0.5436; 0.4820 0.0684 0.4564; 0.9820 0.0684 0.4564; 0.8383 0.6433 0.4224; 0.3383 0.6433 0.4224; 0.4172 0.3277 0.3363; 0.9172 0.3277 0.3363; 0.7711 0.9121 0.3001; 0.2711 0.9122 0.3001"}}, "run_times": ["a crystal's r²SCAN+rVV10 relaxation in VASP, with steps from PET-MAD, 2 runs (6 atoms): 218 to 370 s each on 8 vCPUs (AMD EPYC, Intel Xeon).", "a search of the faces with the learned potential PET-MAD, 7 runs (24 to 56 atoms): 86 to 343 s each on 16 vCPUs (AMD EPYC, Intel Xeon).", "a film's r²SCAN+rVV10 relaxation in VASP, with steps from PET-MAD, 4 runs (24 to 56 atoms): 481 to 2,341 s each on 16 vCPUs (AMD EPYC, Intel Xeon).", "relaxations with the learned potential PET-MAD, 3 runs (24 to 56 atoms): 19 to 25 s each on 8 vCPUs (AMD EPYC, Intel Xeon).", "a film's single points in VASP, in r²SCAN+rVV10, r²SCAN, PBEsol and the LDA, with Bader's charges by critic2, 2 runs (24 to 56 atoms): 494 to 1,760 s each on 16 vCPUs (AMD EPYC, Intel Xeon).", "a film's one-shot HSE06 single point in VASP, after one in r²SCAN+rVV10, 2 runs (24 to 56 atoms): 247 to 1,198 s each on 16 vCPUs (AMD EPYC).", "a crystal's single points in VASP, in r²SCAN+rVV10, r²SCAN, PBEsol and the LDA, with Bader's charges by critic2, 4 runs (6 to 12 atoms): 102 to 302 s each on 8 vCPUs (AMD EPYC, Intel Xeon).", "a crystal's one-shot HSE06 single point in VASP, after one in r²SCAN+rVV10, 4 runs (6 to 12 atoms): 72 to 351 s each on 8 vCPUs (AMD EPYC, Intel Xeon).", "a film's HSE06 single point in VASP, after one in r²SCAN+rVV10 (24 atoms): 4,934 s on 16 vCPUs (AMD EPYC).", "a crystal's HSE06 single point in VASP, after one in r²SCAN+rVV10 (6 atoms): 1,306 s on 16 vCPUs (AMD EPYC).", "a molecule's r²SCAN+rVV10 relaxation in VASP, and its single points in the other functionals (2 atoms): 496 s on 16 vCPUs (AMD EPYC)."]}